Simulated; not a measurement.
{"formula": "Mn22AlC6", "space_group": "Fm-3m", "property": "electric field gradients and quadrupole couplings", "method": {"name": "r²SCAN", "program": "dft", "known_error": "In our tests on 74 crystals, none a known magnet or with a U, 83 quadrupole couplings lay typically 10% from the measured ones, but small ones can be far off, and in four salts with nearly degenerate d orbitals Fe's Mössbauer splittings were mostly 1.6 to 3 times too large."}, "notes": ["The gradients are for atoms at rest. Vzz is the tensor's principal value of largest size. A coupling is the size of eQVzz/h, for the isotope's tabulated quadrupole moment Q (Stone, IAEA, INDC(NDS)-0833, 2021). A site's number counts its element's sites in the structure's order.", "The remaining notes are on the crystal's structure and ground state.", "r²SCAN can give a metal moments that are too large, or that the real one lacks, and can choose the wrong order.", "r²SCAN's large moments on Mn made several metals' volumes over 5% too large in our tests."], "caution": "Some of these results are doubtful; see the notes after them.", "structure": {"cell": {"a": 10.709}, "sites": [["Mn", "8c", 0.25, 0.25, 0.25], ["Mn", "32f", 0.3829, 0.3829, 0.3829], ["Mn", "48h", 0, 0.1698, 0.1698], ["Al", "4a", 0, 0, 0], ["C", "24e", 0.2854, 0, 0]], "relaxed_in": "r²SCAN", "starting_structure": "a calculated one from the Alexandria database"}, "values": {"sites": {"Mn1": {"Vzz_1e21_V_per_m2": -0.87, "asymmetry": 0.0, "Vzz_axis": "along ⟨111⟩ (towards a neighbouring Mn)", "isotope": "55Mn", "quadrupole_coupling_size_MHz": 6.92, "highest_NQR_line_MHz": 2.08}, "Mn2": {"Vzz_1e21_V_per_m2": 3.66, "asymmetry": 0.23, "isotope": "55Mn", "quadrupole_coupling_size_MHz": 29.2, "highest_NQR_line_MHz": 8.66}, "Mn3": {"Vzz_1e21_V_per_m2": -2.23, "asymmetry": 0.94, "isotope": "55Mn", "quadrupole_coupling_size_MHz": 17.8, "highest_NQR_line_MHz": 4.75}, "Al": {"Vzz_1e21_V_per_m2": -0.09, "asymmetry": 0.0, "isotope": "27Al", "quadrupole_coupling_size_MHz": 0.31, "highest_NQR_line_MHz": 0.093}, "C": {"Vzz_1e21_V_per_m2": 0.81, "asymmetry": 0.38}}}, "ground_state": {"method": "r²SCAN", "program": "dft", "energy_above_hull_meV_per_atom": 88, "magnetic_order": "antiferromagnetic"}, "notes_on_the_results": {"notes": ["By Löwdin's projections, Mn1's d orbitals hold 5.57 electrons, and dxy + dx²−y² − (dxz + dyz)/2 − dz² is −0.05, with z along the axis of Vzz; Mn2's d orbitals hold 5.79 electrons, and dxy + dx²−y² − (dxz + dyz)/2 − dz² is +0.02, with z along the axis of Vzz; Mn3's d orbitals hold 5.87 electrons, and dxy + dx²−y² − (dxz + dyz)/2 − dz² is −0.15, with z along the axis of Vzz. These counts move charge from anions to cations, so they compare only between sites with like neighbours, and to about 0.03 electron. A positive imbalance makes Vzz more positive, but uneven p orbitals, which aren't counted, often outweigh it.", "The structure's symmetry would allow no gradient at Mn1, but the magnetic order, or a distortion too slight to be shown, breaks that symmetry.", "At Al and C, a coarser mesh of k-points may change the gradient by up to a quarter, or by 0.04 × 10²¹ V/m² where it is small.", "The gradients are those of the magnetic state, whose order, uneven filling of the orbitals or slight distortion can give a site a gradient or an asymmetry that the structure's symmetry forbids. Where it makes a site's atoms differ, the largest is given. Vzz runs from −2.23 to −1.15 at Mn3. An NQR line leaves out the hyperfine field of that order, which would split it.", "Where the asymmetry is near 1, Vzz's sign and axis say little.", "The remaining notes are on the crystal's structure and ground state.", "In its magnetic order, a distortion strains the crystal by up to 1.8% and shifts atoms by up to 0.07 Å, which is averaged out in the structure that is given."]}, "run_times": {"this_property": ["r²SCAN single point with electric field gradients, 2 runs (29 atoms, spin-polarised): 4.4 min (6×6×6 k-mesh) and 6.3 min (7×7×7 k-mesh) on 16 vCPUs (Intel Xeon).", "r²SCAN single point (29 atoms, 324 k-points, spin-polarised): 5.8 min on 16 vCPUs (Intel Xeon).", "Together these used 4.4 vCPU-hours."]}}